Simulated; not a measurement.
{"formula": "Ag5Au6Zn", "space_group": "Cmmm", "property": "relaxed structure and formation energy", "method": {"name": "r²SCAN", "program": "dft", "known_error": "On alloys and other crystals with few anions or none in our tests, it missed measured formation enthalpies by 0.05 eV per atom and volumes by 1.5% on average. Its competing phases and elements may have used any of our builds. Put on one zero, their energies agreed within 0.13 meV per atom in nine of ten, but about one magnetic run in fifty ended in another state."}, "notes": ["A learned potential took the relaxation's first steps, and DFT finished it. No distortion of lower symmetry was looked for, except any that an order of spins or orbitals brings, so the crystal may be unstable against one.", "The values with spin–orbit coupling rest on a further run, with no atom moved. All the others leave it out.", "The hull is built from a list of measured and predicted phases of these elements, in the same method. Most of those were relaxed by a learned potential and then loosely by DFT, which in a few left the potential's cell as it was.", "In our tests the cohesive energies of 22 transition metals missed by 0.4 eV per atom on average, and a compound carries its elements' errors in proportion.", "The states at the Fermi level are averaged over about 0.1 eV.", "A label such as Ag1 counts that element's sites, in the structure's order.", "The formation energy is relative to fcc Ag, fcc Au and hcp Zn."], "values": {"formation_energy_eV_per_atom": -0.094, "energy_above_hull_meV_per_atom": 12, "cohesive_energy_eV_per_atom": 3.12, "band_gap_eV": 0.0, "states_at_fermi_level_per_eV_per_atom": 0.28, "unenhanced_sommerfeld_coefficient_mJ_per_K2_per_mol_of_atoms": 0.65, "density_g_per_cm3": 14.46, "volume_Å3_per_atom": 17.1, "magnetic_order": "none", "formation_energy_with_spin_orbit_eV_per_atom": -0.094, "band_gap_with_spin_orbit_eV": 0.0, "states_at_fermi_level_with_spin_orbit_per_eV_per_atom": 0.28, "dimensions_of_bonding": 3, "is_polar": false, "nearest_neighbours_Å": {"Au–Zn": 2.83, "Ag–Au": 2.84, "Ag–Ag": 2.89}, "neighbours": {"Ag1": "4 Ag at 2.89 Å and 8 Au (4 at 2.90 and 4 at 2.94 Å) [cuboctahedron]", "Ag2": "4 Ag at 2.89 Å and 8 Au (4 at 2.90, 2 at 2.94 and 2 at 2.95 Å) [cuboctahedron]", "Ag3": "8 Au (2 at 2.84, 4 at 2.87 and 2 at 2.91 Å), 2 Zn at 2.88 Å and 2 Ag at 2.91 Å [cuboctahedron]", "Au1": "2 Zn at 2.83 Å, 6 Ag (2 at 2.84, 2 at 2.94 and 2 at 2.95 Å) and 4 Au at 2.87 Å [cuboctahedron]", "Au2": "1 Zn at 2.87 Å, 7 Ag at 2.87 to 2.94 Å and 4 Au (2 at 2.87 and 2 at 2.92 Å) [cuboctahedron]", "Zn": "8 Au (4 at 2.83 and 4 at 2.87 Å) and 4 Ag at 2.88 Å [cuboctahedron]"}, "lowest_mixture_of_other_formulas": [{"formula": "AgAu", "space_group": "P4/mmm", "share_of_atoms": 0.667, "formation_energy_eV_per_atom": -0.079, "structure_is_by_analogy": true}, {"formula": "AgAu2Zn", "space_group": "P4/mmm", "share_of_atoms": 0.333, "formation_energy_eV_per_atom": -0.162, "structure_is_by_analogy": true}], "energy_above_that_mixture_meV_per_atom": 12}, "structure": {"cell": {"a": 4.065, "b": 12.314, "c": 8.196}, "sites": [["Ag", "2a", 0, 0, 0], ["Ag", "4i", 0, 0.3337, 0], ["Ag", "4j", 0, 0.3343, 0.5], ["Au", "4l", 0, 0.5, 0.2593], ["Au", "8n", 0, 0.1649, 0.2531], ["Zn", "2d", 0, 0, 0.5]], "relaxed_in": "r²SCAN", "before_relaxation": {"source": "a calculated one from the Alexandria database", "space_group": "P2/m", "cell": {"a": 4.124, "b": 8.214, "c": 6.544, "beta": 107.09}, "sites": [["Ag", "1a", 0, 0, 0], ["Ag", "2m", 0.3344, 0, 0.6678], ["Ag", "2n", 0.333, 0.5, 0.6687], ["Au", "2j", 0.5, 0.2589, 0], ["Au", "4o", 0.1648, 0.2529, 0.3301], ["Zn", "1b", 0, 0.5, 0]]}}, "notes_on_the_results": {"notes": ["The crystal's relaxation began in space group P2/m with 12 atoms in the primitive cell, and ended within 0.03 Å of the higher symmetry of space group Cmmm.", "No other structure of this formula was found to lie lower.", "No lower state came from starting with parallel spins."]}, "run_times": {"relaxation_and_ground_state": ["The learned potential PET-MAD, first guess at the structure, which DFT may not use (12 atoms): 10 s on 4 vCPUs (AMD EPYC).", "r²SCAN single point, 2 runs (12 atoms): 17 s (144 k-points, light settings) and 18 s (48 k-points, spin-polarised) on 4 vCPUs (AMD EPYC).", "r²SCAN single point, 2 runs (12 atoms, 144 k-points, spin-polarised, light settings): 11 to 14 s each on 16 vCPUs (AMD EPYC).", "r²SCAN relaxation, 2 runs (12 atoms): 20 s (432 k-points, 6 steps) and 27 s (216 k-points, 8 steps) on 16 vCPUs (AMD EPYC).", "r²SCAN single point with band energies (12 atoms, 240 k-points, bands at 193 k-points): 15 s on 16 vCPUs (AMD EPYC).", "r²SCAN single point with density of states (12 atoms, 96 k-points, 768-point k-mesh for the density of states): 9 s on 16 vCPUs (AMD EPYC).", "r²SCAN+SOC single point with density of states (12 atoms, 96 k-points, 768-point k-mesh for the density of states): 41 s on 16 vCPUs (AMD EPYC).", "Together these used 40 vCPU-minutes."]}}